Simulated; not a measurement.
{"formula": "LiCu3O2", "space_group": "Ibam", "property": "band gap", "method": {"name": "HSE06, without phonons or spin–orbit coupling, but for the values that name the coupling", "program": "dft", "known_error": "In our tests on 80 compounds of Cu or Ag, HSE06 missed the measured gap by 0.35 eV on average, and was usually too narrow."}, "notes": ["The remaining notes are on the crystal's structure and ground state.", "r²SCAN binds monovalent Cu in oxides too weakly against divalent Cu and the metal, by about 0.1 eV for each Cu atom in our test against measurement. So it makes Cu₂O unstable against CuO and Cu, though the real one is stable."], "values": {"band_gap_eV": 1.88, "gap_type": "direct", "valence_top_at": "Γ", "conduction_bottom_at": "Γ", "least_direct_gap_eV": 1.88, "band_gap_with_spin_orbit_eV": 1.86}, "structure": {"cell": {"a": 5.575, "b": 9.06, "c": 5.198}, "sites": [["Li", "4a", 0, 0, 0.25], ["Cu", "4d", 0.5, 0, 0], ["Cu", "8e", 0.25, 0.25, 0.25], ["O", "8j", 0.2067, 0.1047, 0]], "relaxed_in": "r²SCAN", "starting_structure": "a calculated one, made by putting other elements into a structure from the Materials Project or the Crystallography Open Database and relaxing it with the learned potential PET-OMat"}, "ground_state": {"method": "r²SCAN", "program": "dft", "energy_above_hull_meV_per_atom": 13, "band_gap_eV": 0.94, "magnetic_order": "none"}, "notes_on_the_results": {"notes": ["The gap with spin–orbit coupling is HSE06's, less the 0.02 eV that the coupling takes from the gap in r²SCAN on this structure."]}, "run_times": {"this_property": ["HSE06 single point with band energies (12 atoms, 135 k-points, bands at 2 k-points): 33 s on 16 vCPUs (Intel Xeon).", "r²SCAN+SOC single point with band energies (12 atoms, 128 k-points, with a search for the band edges over many further k-points): 14 s on 16 vCPUs (Intel Xeon).", "Together these used 13 vCPU-minutes.", "Of these, the runs added for a study of the band edges with spin–orbit coupling (methods run: r²SCAN+SOC) used 3.7 vCPU-minutes.", "A calculation may also rest on runs that weren't added for it."]}}